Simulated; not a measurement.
{"formula": "Cu4AgBi", "space_group": "F-43m", "property": "orbital make-up of the electronic states", "method": {"name": "r²SCAN, with Löwdin's projections of the states", "program": "our DFT code", "known_error": "In our tests on 61 crystals, our DFT code and VASP agreed within 0.05 eV on a centre and 1 point on a share nine times in ten, but another choice of orbitals often changes a share by 10 to 60% of itself, and typically moves a centre by 0.1 eV, or by 0.3 for an early metal's d and 0.7 for a metal's p."}, "notes": ["Our DFT code projects the states on free atoms' orbitals, made orthogonal by Löwdin's method, and our own script averages over energy, so counts and shares are approximate.", "A shell's centre is the mean energy of the middle 80% of its filled states, over all its element's atoms, and its marks are the means around their 10% and 90% points. Its count includes its share of the bonds, so a formally empty shell has one too.", "Energies are from the Fermi level, and states are counted down to −12 eV, or −17 for Bi 6s and Bi 6p. A shell may have gaps between its marks, so its centre is a mean and needn't be a level. Weight in a distant band can pull a mark far out, and the centre too.", "Densities of states are of both spins, and are converged to about 5%, except beside narrow peaks and in dips. Those at the Fermi level are averaged over about 0.1 eV, so beside a steep edge they take in its tail.", "These states are calculated without spin–orbit coupling, which would split Bi 6p."], "caution": "Some of these results are doubtful; see the notes after them.", "structure": {"cell": {"a": 7.12}, "sites": [["Cu", "16e", 0.6259, 0.6259, 0.6259], ["Ag", "4a", 0, 0, 0], ["Bi", "4c", 0.25, 0.25, 0.25]], "relaxed_in": "r²SCAN", "starting_structure": "a calculated one from the Alexandria database"}, "values": {"filled_shells": {"Cu 3d": {"electrons_per_atom": 9.8, "centre_eV": -2.85, "lower_mark_eV": -4.2, "upper_mark_eV": -1.9}, "Ag 4d": {"electrons_per_atom": 9.8, "centre_eV": -4.99, "lower_mark_eV": -5.8, "upper_mark_eV": -3.2}, "Bi 6s": {"electrons_per_atom": 1.9, "centre_eV": -11.05, "lower_mark_eV": -12.4, "upper_mark_eV": -3.0}, "Bi 6p": {"electrons_per_atom": 3.7, "centre_eV": -3.96, "lower_mark_eV": -6.9, "upper_mark_eV": -0.6}}, "states_at_the_fermi_level_per_eV_per_atom": 0.16, "mean_states_per_eV_per_atom_in_ranges_from_the_fermi_level": {"−1.5 to 0 eV": 0.41, "−0.3 to 0 eV": 0.2, "0 to 0.3 eV": 0.23, "0 to 1.5 eV": 0.24}, "shares_at_the_fermi_level_percent": {"Bi 6p": 27, "Cu 3d": 22, "Ag 4d": 3, "Bi 6s": 2, "the rest": 46}, "states_at_the_fermi_level_per_eV_per_atom_of_its_element": {"Cu 3d": 0.054, "Ag 4d": 0.028, "Bi 6s": 0.018, "Bi 6p": 0.27}}, "ground_state": {"method": "r²SCAN", "program": "our DFT code", "energy_above_hull_meV_per_atom": 131, "magnetic_order": "none"}, "notes_on_the_results": {"notes": ["Within 1.5 eV of the Fermi level the density of states, per eV and atom and averaged over about 0.1 eV, is highest (0.66) at the lower end of that range. Within 1.5 eV of the Fermi level it is lowest (0.15) at −0.05 eV.", "The rest of the states lies in shells that aren't named, such as most elements' outer s, or in no orbital, as between the atoms. At the Fermi level it is so large that the named shells are a poor description. Most metals' empty p shells aren't projected on, so their neighbours' counts and shares take in part of that weight."]}, "run_times": {"this_property": ["Our DFT code, r²SCAN single point with density of states (6 atoms, 9×9×9 k-mesh, 16×16×16 k-mesh for the density of states): 50 s on 4 vCPUs (Intel Xeon)."]}}